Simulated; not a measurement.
{"formula": "LiY2FeO6", "space_group": "R-3", "property": "relaxed structure and formation energy", "method": {"name": "r²SCAN+U (U = 2.5 eV on Fe)", "program": "dft", "known_error": "On oxides and halides with a U in our tests, it missed measured formation enthalpies by 0.03 eV per atom and volumes by 1% on average. Its competing phases and elements may have used any of our builds. Put on one zero, their energies agreed within 0.13 meV per atom in nine of ten, but about one magnetic run in fifty ended in another state."}, "notes": ["A learned potential took the relaxation's first steps, and DFT finished it. No distortion of lower symmetry was looked for, except any that an order of spins or orbitals brings, so the crystal may be unstable against one.", "The hull is built from a list of measured and predicted phases of these elements, in the same method. Most of those were relaxed by a learned potential and then loosely by DFT, which in a few left the potential's cell as it was.", "The energies of the metals with a U, and of O₂, F₂ and Cl₂, each have a shift that is fitted to measured formation enthalpies.", "Through its 6 O, Li shares faces with 2 Y, edges with 6 Y, and corners with 6 Fe. Through its 9 O, Y shares faces with 1 Li and 1 Fe, edges with 3 Li, 6 Y and 3 Fe, and corners with 6 Y. Through its 6 O, Fe shares faces with 2 Y, edges with 6 Y, and corners with 6 Li.", "The formation energy is relative to bcc Li, hcp Y (ferromagnetic in r²SCAN, unlike the real metal; the moments lower that metal by about 40 meV per Y atom), Fe's fitted energy and O₂'s fitted energy.", "Its gap is called direct or indirect in the zone of the magnetic cell, which is twice as large as the crystal's primitive cell and folds its bands.", "In our tests on oxides, the gap in r²SCAN with a U missed measured ones by 0.5 eV on average, and was about as often too wide as too narrow.", "r²SCAN+U can choose the wrong magnetic order, or give one to a crystal that really has none."], "structure": {"cell": {"a": 5.371, "c": 12.465}, "sites": [["Li", "3a", 0, 0, 0], ["Y", "6c", 0, 0, 0.2523], ["Fe", "3b", 0, 0, 0.5], ["O", "18f", 0.0212, 0.4268, 0.2499]], "relaxed_in": "r²SCAN+U (U = 2.5 eV on Fe)", "before_relaxation": {"source": "a guess, made by putting other elements into another crystal's structure, and relaxing or resizing it with learned potentials", "space_group": "R-3", "cell": {"a": 5.353, "c": 12.467}, "sites": [["Li", "3a", 0, 0, 0], ["Y", "6c", 0, 0, 0.2525], ["Fe", "3b", 0, 0, 0.5], ["O", "18f", 0.0214, 0.428, 0.2497]]}}, "values": {"formation_energy_eV_per_atom": -2.72, "energy_above_hull_meV_per_atom": 56, "band_gap_eV": 1.71, "gap_is_direct": false, "least_direct_gap_eV": 1.77, "density_g_per_cm3": 5.39, "volume_Å3_per_atom": 10.38, "magnetic_order": "antiferromagnetic", "kind_of_order_is_decided_in_this_method": true, "net_moment_μB_per_formula_unit": 0.0, "dimensions_of_bonding": 3, "is_polar": false, "nearest_neighbours_Å": {"Fe–O": 1.84, "Li–O": 2.0, "Y–O": 2.24}, "neighbours": {"Li": "6 O at 2.00 Å [LiO₆ octahedron, angles 85 to 95°]", "Y": "9 O (3 at 2.24, 3 at 2.55 and 3 at 2.71 Å) [3 more O at 3.14 Å]", "Fe": "6 O at 1.84 Å [FeO₆ octahedron]", "O": "1 Fe at 1.84 Å, 1 Li at 2.00 Å and 3 Y (1 at 2.24, 1 at 2.55 and 1 at 2.71 Å)"}, "shortest_distances_of_other_pairs_Å": {"Y–Fe": 3.09, "Li–Y": 3.14, "Y–Y": 3.7, "Li–Fe": 3.73}, "lowest_mixture_of_other_formulas": [{"formula": "Y2O2(O2)", "space_group": "C2/m", "share_of_atoms": 0.6, "formation_energy_eV_per_atom": -3.329, "structure_is_by_analogy": true}, {"formula": "LiFeO2", "space_group": "I4_1/amd", "share_of_atoms": 0.4, "formation_energy_eV_per_atom": -1.949, "structure_is_from": "the Materials Project"}], "energy_above_that_mixture_meV_per_atom": 56}, "notes_on_the_results": {"notes": ["Another structure of this formula, one from our own calculations in space group P2_1/c, lies 49 meV per atom below the crystal. That structure has a formation energy of −2.769 eV per atom and 10.6 Å³ per atom, and is listed with 20 atoms in its primitive cell. On its own mesh of k-points, that structure's gap is 1.8 eV in r²SCAN+U (a full calculation may find another magnetic order, and a gap that differs by about 1 eV).", "The relaxed crystal is itself among the listed phases, one built by analogy with a form of LiLa₂FeO₆.", "Occupations of the d shells' natural orbitals, out of 1 for each spin, with U = 2.5 eV on Fe: Fe, majority 1.00 × 2, 0.99, 0.68 × 2 and minority 0.45 × 2, 0.21, 0.20 × 2."]}, "run_times": {"relaxation_and_ground_state": ["The learned potential PET-OMat, first guess at the structure, which DFT may not use (10 atoms): 8 s on 4 vCPUs (Intel Xeon).", "r²SCAN+U single point, 9 runs (spin-polarised): from 7 s (10 atoms, 4×4×4 k-mesh, light settings) to 39 s (20 atoms, 32 k-points, light settings) on 4 vCPUs (Intel Xeon), summing to 3.0 min.", "r²SCAN+U single point, 5 runs (spin-polarised): from 8 s (20 atoms, 108 k-points, light settings) to 30 s (20 atoms, 216 k-points) on 16 vCPUs, summing to 79 s.", "r²SCAN+U relaxation (10 atoms, 98 k-points, spin-polarised, 6 steps): 9 s on 16 vCPUs (Intel Xeon).", "r²SCAN+U single point (10 atoms, 4×4×4 k-mesh, light settings): 6 s on 4 vCPUs (Intel Xeon).", "r²SCAN+U single point with band energies, 2 runs (20 atoms, 216 k-points, spin-polarised): 31 s (bands at 44 k-points) and 57 s (bands at 155 k-points) on 16 vCPUs (Intel Xeon).", "Together these used 60 vCPU-minutes."]}}